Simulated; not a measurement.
{"formula": "LaNiAg2", "space_group": "Cmcm", "property": "orbital make-up of the electronic states", "method": {"name": "r²SCAN, with Löwdin's projections of the states", "program": "our DFT code", "known_error": "In our tests on 61 crystals, our DFT code and VASP agreed within 0.05 eV on a centre and 1 point on a share nine times in ten, but another choice of orbitals often changes a share by 10 to 60% of itself, and typically moves a centre by 0.1 eV, or by 0.3 for an early metal's d and 0.7 for a metal's p."}, "notes": ["Our DFT code projects the states on free atoms' orbitals, made orthogonal by Löwdin's method, and our own script averages over energy, so counts and shares are approximate.", "A shell's centre is the mean energy of the middle 80% of its filled states, over all its element's atoms, and its marks are the means around their 10% and 90% points. Its count includes its share of the bonds, so a formally empty shell has one too.", "Energies are from the Fermi level, and states are counted down to −12 eV, or −17 for La 5d. A shell may have gaps between its marks, so its centre is a mean and needn't be a level. Weight in a distant band can pull a mark far out, and the centre too.", "Densities of states are of both spins, and are converged to about 5%, except beside narrow peaks and in dips. Those at the Fermi level are averaged over about 0.1 eV, so beside a steep edge they take in its tail.", "The rest of the states lies in shells that aren't named, such as most elements' outer s, or in no orbital, as between the atoms. Most metals' empty p shells aren't projected on, so their neighbours' counts and shares take in part of that weight.", "The d shell of La is wide enough to take in part of the neighbours' states, so its weight in the filled states and at the Fermi level can be too high.", "The f shell of La is empty in the free atom, so its count is mixed in from other states, and its weight in the filled states and at the Fermi level depends much on the projection."], "values": {"filled_shells": {"La 5d": {"electrons_per_atom": 2.4, "centre_eV": -2.33, "lower_mark_eV": -5.5, "upper_mark_eV": -0.3}, "La 4f": {"electrons_per_atom": 0.2, "centre_eV": -1.87, "lower_mark_eV": -5.2, "upper_mark_eV": -0.3}, "Ni 3d": {"electrons_per_atom": 9.0, "centre_eV": -1.38, "lower_mark_eV": -2.4, "upper_mark_eV": -0.7}, "Ag 4d": {"electrons_per_atom": 9.8, "centre_eV": -5.01, "lower_mark_eV": -5.7, "upper_mark_eV": -4.0}}, "states_at_the_fermi_level_per_eV_per_atom": 0.49, "mean_states_per_eV_per_atom_in_ranges_from_the_fermi_level": {"−1.5 to 0 eV": 1.26, "−0.3 to 0 eV": 0.52, "0 to 0.3 eV": 0.53, "0 to 1.5 eV": 0.56}, "shares_at_the_fermi_level_percent": {"La 5d": 34, "Ni 3d": 24, "Ag 4d": 4, "La 4f": 4, "the rest": 34}, "states_at_the_fermi_level_per_eV_per_atom_of_its_element": {"La 5d": 0.67, "La 4f": 0.081, "Ni 3d": 0.46, "Ag 4d": 0.043}}, "structure": {"cell": {"a": 4.286, "b": 9.708, "c": 7.695}, "sites": [["La", "4c", 0, 0.062, 0.25], ["Ni", "4c", 0, 0.7841, 0.25], ["Ag", "8f", 0, 0.3502, 0.0552]], "relaxed_in": "r²SCAN", "starting_structure": "a calculated one from the Alexandria database"}, "ground_state": {"method": "r²SCAN", "program": "our DFT code", "energy_above_hull_meV_per_atom": 55, "magnetic_order": "none"}, "notes_on_the_results": {"notes": ["Within 1.5 eV of the Fermi level the density of states, per eV and atom and averaged over about 0.1 eV, is highest (2.77) at the lower end of that range. Within 1.5 eV of the Fermi level it is lowest (0.49) at the Fermi level."]}, "run_times": {"this_property": ["Our DFT code, r²SCAN single point with density of states (8 atoms, 405 k-points, 2,601-point k-mesh for the density of states): 29 s on 16 vCPUs (AMD EPYC)."]}}